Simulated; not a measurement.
{"formula": "Sc2Ni2Sn", "space_group": "Immm", "property": "orbital make-up of the electronic states", "method": {"name": "r²SCAN, with Löwdin's projections of the states", "program": "our DFT code", "known_error": "In our tests on 61 crystals, our DFT code and VASP agreed within 0.05 eV on a centre and 1 point on a share nine times in ten, but another choice of orbitals often changes a share by 10 to 60% of itself, and typically moves a centre by 0.1 eV, or by 0.3 for an early metal's d and 0.7 for a metal's p."}, "notes": ["Our DFT code projects the states on free atoms' orbitals, made orthogonal by Löwdin's method, and our own script averages over energy, so counts and shares are approximate.", "A shell's centre is the mean energy of the middle 80% of its filled states, over all its element's atoms, and its marks are the means around their 10% and 90% points. Its count includes its share of the bonds, so a formally empty shell has one too.", "Energies are from the Fermi level, and states are counted down to −12 eV, or −17 for Sc 3d, Sn 5s and Sn 5p. A shell may have gaps between its marks, so its centre is a mean and needn't be a level. Weight in a distant band can pull a mark far out, and the centre too.", "Densities of states are of both spins, and are converged to about 5%, except beside narrow peaks and in dips. Those at the Fermi level are averaged over about 0.1 eV, so beside a steep edge they take in its tail.", "The rest of the states lies in shells that aren't named, such as most elements' outer s, or in no orbital, as between the atoms. Most metals' empty p shells aren't projected on, so their neighbours' counts and shares take in part of that weight.", "The d shell of Sc is wide enough to take in part of the neighbours' states, so its weight in the filled states and at the Fermi level can be too high.", "These states are calculated without spin–orbit coupling, which would split Sn 5p."], "values": {"filled_shells": {"Sc 3d": {"electrons_per_atom": 1.9, "centre_eV": -2.16, "lower_mark_eV": -4.9, "upper_mark_eV": -0.4}, "Ni 3d": {"electrons_per_atom": 8.9, "centre_eV": -2.11, "lower_mark_eV": -3.1, "upper_mark_eV": -1.0}, "Sn 5s": {"electrons_per_atom": 1.4, "centre_eV": -8.44, "lower_mark_eV": -9.4, "upper_mark_eV": -4.3}, "Sn 5p": {"electrons_per_atom": 3.4, "centre_eV": -3.33, "lower_mark_eV": -5.4, "upper_mark_eV": -0.7}}, "states_at_the_fermi_level_per_eV_per_atom": 0.62, "mean_states_per_eV_per_atom_in_ranges_from_the_fermi_level": {"−1.5 to 0 eV": 0.77, "−0.3 to 0 eV": 0.55, "0 to 0.3 eV": 0.69, "0 to 1.5 eV": 0.92}, "shares_at_the_fermi_level_percent": {"Sc 3d": 41, "Ni 3d": 34, "Sn 5p": 12, "the rest": 13}, "states_at_the_fermi_level_per_eV_per_atom_of_its_element": {"Sc 3d": 0.63, "Ni 3d": 0.52, "Sn 5s": 0.015, "Sn 5p": 0.38}}, "structure": {"cell": {"a": 4.229, "b": 5.337, "c": 7.579}, "sites": [["Sc", "4i", 0, 0, 0.2965], ["Ni", "4g", 0, 0.2821, 0], ["Sn", "2b", 0, 0.5, 0.5]], "relaxed_in": "r²SCAN", "starting_structure": "a calculated one from the Alexandria database"}, "ground_state": {"method": "r²SCAN", "program": "our DFT code", "energy_above_hull_meV_per_atom": 34, "magnetic_order": "none"}, "notes_on_the_results": {"notes": ["Within 1.5 eV of the Fermi level the density of states, per eV and atom and averaged over about 0.1 eV, is highest (1.39) at +1.05 eV. It stays above half of that from +0.18 to +1.43 eV. Within 1.5 eV of the Fermi level it is lowest (0.52) at −0.20 eV.", "The remaining notes are on the crystal's structure and ground state.", "Another structure of this formula, a measured one (COD 1539766) in space group P4/mbm, lies 21 meV per atom below the crystal."]}, "run_times": {"this_property": ["Our DFT code, r²SCAN single point with density of states (5 atoms, 11×11×11 k-mesh, 20×20×20 k-mesh for the density of states): 48 s on 16 vCPUs (Intel Xeon)."]}}